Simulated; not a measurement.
{"formula": "SiC", "space_group": "P6_3mc", "property": "point defect", "of": {"defect": "interstitial Si"}, "method": {"name": "HSE06 supercell at one k-point, with the atoms relaxed from where r²SCAN left them after a search in PBEsol, and corrected for its size, with r²SCAN's changes of energy in a larger supercell of 184 atoms", "program": "VASP 6.6.1, with our DFT code for the band gap and the permittivities, and pydefect 0.10.1 for the correction", "known_error": "This sort of defect wasn't checked systematically, but donors' levels deeper than 0.1 eV were 0.3 eV from measured ones on average, and anion vacancies' 0.5 eV; those tests had no larger supercell and no relaxation in the hybrid."}, "notes": ["Charges from +4 to 0 were calculated, in a supercell of 96 atoms whose images lie 10.1 Å apart. There, at one mean-value k-point, away from Γ, VASP relaxed 32 defect structures with PBEsol, and then, with r²SCAN, the best at each charge that the defect held. A relaxation stops, often at its first step in the second functional, once it is predicted to gain under 4 meV more in the first or 8 meV in the second, and that gain is counted. One that runs out of steps may have up to 50 meV left. The size correction (after Kumagai and Oba) uses a static permittivity of 9.8 to 10.4 by axis.", "Each charge's spin was chosen in PBEsol, at a k-point that splits degenerate levels, so a higher one may be the true one. Only its likeliest places were calculated, so a lower one may have been missed. Only the nearest neighbours are listed, so longer bonds may be left out.", "The remaining notes are on the crystal's structure and ground state.", "A crystal with this formula and space group has been made, but this one began from another, predicted structure, and needn't have the same arrangement of atoms.", "The gap in r²SCAN is typically 20 to 30% too narrow, by our tests."], "caution": "Some of these results are doubtful; see the notes after them.", "values": {"host_band_gap_eV": 3.14, "stable_charges": [4, 2, 0], "further_charges_may_be_stable": true, "transition_levels": [{"charges": "+4/+2", "above_valence_band_eV": 1.18, "below_conduction_band_eV": 1.96}, {"charges": "+2/0", "above_valence_band_eV": 2.49, "below_conduction_band_eV": 0.65}]}, "structure": {"cell": {"a": 3.078, "c": 10.076}, "sites": [["Si", "2a", 0, 0, 0], ["Si", "2b", "1/3", "2/3", 0.2501], ["C", "2a", 0, 0, 0.1874], ["C", "2b", "1/3", "2/3", 0.4381]], "relaxed_in": "r²SCAN", "starting_structure": "a calculated one from the Alexandria database"}, "ground_state": {"method": "r²SCAN", "program": "our DFT code", "energy_above_hull_meV_per_atom": 0, "magnetic_order": "none"}, "notes_on_the_results": {"notes": ["VASP then relaxed the perfect cell and five of the defect's structures in HSE06, on the same lattice. The perfect cell's atoms hardly moved. The valence-band top is the perfect cell's highest level, moved by r²SCAN's step from its k-point to the true top, and the gap of 3.1 eV is HSE06's by our DFT code.", "With r²SCAN, VASP also relaxed the states that are stable or nearly so in a larger supercell, of 184 atoms whose images lie 13.0 Å apart, and corrected them likewise. That changed their energies by −0.21 eV at +4, −0.14 eV at +3, −0.11 eV at +2, +0.12 eV at +1 and −0.01 eV at 0. HSE06 wasn't run in that cell, and its energies at those charges are given the same changes.", "As the Fermi level rises through the gap, the defect's charge goes from +4 to +2, then 0. (+4/+2) lies 1.18 eV above the valence-band top and 1.96 eV below the conduction-band bottom. It takes more than one electron at once (negative U), and there the charge +3 lies 0.32 eV higher. (+2/0) lies 2.49 eV above the valence-band top and 0.65 eV below the conduction-band bottom. It takes more than one electron at once (negative U), and there the charge +1 lies 0.21 eV higher. No negative state was found to be stable in the gap.", "Counting from the valence-band top, the study from r²SCAN's energies, in the same gap, has (+4/+2) at 1.23 eV; (+2/0) at 2.52 eV.", "At a charge of +2, it has 3 C at 1.85 Å. At a charge of 0, it has 3 C at 1.77 to 1.99 Å and 1 Si at 2.11 Å, and one Si atom has moved 1.1 Å away from it. At a charge of +4, it has 4 C at 1.82 Å.", "The defect's own relaxation in HSE06 gained 0.01 eV at +4, 0.01 eV at +3, 0.01 eV at +2, 0.01 eV at +1 and 0.02 eV at 0.", "The following capture's numbers are only for information, and aren't settled, since one of its two states isn't counted as stable. At a charge of +4 the defect can capture an electron from the conduction-band bottom, which frees 1.65 eV. The atoms then rearrange, by 14.1 amu^½ Å in mass-weighted distance, and give 0.33 eV to phonons, so the emission peaks at 1.32 eV. Of that relaxation, 0.10 eV is the correction for the cell's size, mostly for the ions' polarisation beyond it. The motion and its forces are only those within the cell. An atom moves by 1.5 Å or more, so that distance is too long if a like site lies nearer. By the forces that set off that motion, the phonons' mean energy is 40 meV, and so the Huang–Rhys factor is 8.4. That makes the band 0.27 eV wide at half its height in the cold, and 0.34 eV at 300 K. The two states' parabolas cross 1.3 eV up, which is the classical barrier to capture without light. Any error in HSE06's gap passes into these energies. This capture is at the level (+4/+3), 1.49 eV above the valence-band top and 1.65 eV below the conduction-band bottom. That isn't among the levels above, since the state at a charge of +3 misses being stable by 0.32 eV where it comes nearest. In that state, with one unpaired electron and 46% of the atoms' spin on one Si, it has 3 C at 1.83 Å.", "No run was made at a negative charge, since the search stops where PBEsol shows no level of the defect's own for more electrons, so such a state isn't ruled out.", "HSE06 often makes so wide a gap too narrow, by a few tenths of an eV or, in the widest, by over 2 eV, so levels may lie further from one edge or both than is given, and one just inside the true gap may be missed.", "The remaining notes are on the crystal's structure and ground state.", "Another structure of this formula is level with the crystal within the error of its estimate. The estimate rests on a stored DFT result in VASP's r²SCAN, shifted by a fit to the scale of our DFT code's r²SCAN. Only the shift depends on a structure that a learned potential relaxed."]}, "run_times": {"this_property": ["Our DFT code, r²SCAN single point (8 atoms, 192 k-points): 10 s on 4 vCPUs (Intel Xeon).", "Our DFT code, HSE06 single point with band energies (8 atoms, 192 k-points, bands at 2 k-points): 10 s on 16 vCPUs (Intel Xeon).", "Our DFT code, r²SCAN single point with band energies (8 atoms, 300 k-points, bands at 4 k-points): 7 s on 4 vCPUs (Intel Xeon).", "Our DFT code, r²SCAN DFPT Γ-point phonons, permittivity and Born charges with their ground state (8 atoms, 192 k-points, 192-point k-mesh for the density and further k-points of its own for the field's response): 13 s on 16 vCPUs (Intel Xeon).", "pydefect, finite-size charge corrections, 37 runs: 2 to 3 s each on 4 vCPUs, summing to 82 s.", "Its runs, timed or not, include those on the perfect crystal, and the semilocal search for the defect's structures."]}}